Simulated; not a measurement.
{"formula": "Na3TcBr7", "space_group": "Cm", "property": "magnetic ground state among collinear orders", "method": {"name": "r²SCAN+rVV10", "program": "dft", "known_error": "On insulators without a U in our tests, it told rightly whether a magnet has a net moment or is an antiferromagnet in 124 of 135, missed measured ordered moments by 0.4 μB on average, and gave an order to 9 of 22 that really have none. Its competing phases and elements may have used any of our builds. Put on one zero, their energies agreed within 0.13 meV per atom in nine of ten, but about one magnetic run in fifty ended in another state."}, "notes": ["The moments are spins alone, and a site's is that within a sphere whose radius is about 0.4 of its atom's shortest bond. That holds only a third to three quarters of a 4d or 5d ion's spin.", "A label such as Br4 counts that element's sites, in the structure's order.", "Without a U, the gap in r²SCAN+rVV10 of a compound with moments on an open d shell can be several times too narrow."], "caution": "Some of these results are doubtful; see the notes after them.", "structure": {"cell": {"a": 9.666, "b": 9.953, "c": 6.726, "beta": 104.96}, "sites": [["Na", "2a", 0, 0, 0], ["Na", "4b", 0.0267, 0.2752, 0.4727], ["Tc", "2a", 0.5225, 0, 0.9694], ["Br", "2a", 0.3664, 0, 0.218], ["Br", "2a", 0.6818, 0, 0.7194], ["Br", "2a", 1.0251, 0, 0.4378], ["Br", "4b", 0.1793, 0.318, 0.1677], ["Br", "4b", 0.3659, 0.182, 0.7668]], "relaxed_in": "r²SCAN+rVV10", "starting_structure": "a calculated one from the Alexandria database"}, "values": {"magnetic_order": "antiferromagnetic", "kind_of_order_is_decided_in_this_method": true, "net_moment_μB_per_formula_unit": 0.0, "site_moments_μB": {"Tc": [2.18, -2.18], "Br4": [0.03, -0.03], "Br5": [0.03, -0.03]}, "list_of_orders": [{"order": "the ground state's order (spins opposed in all of the Tc–Tc pairs at 6.73 Å and all at 6.94 Å)", "energy_meV_per_magnetic_atom": -8.7}, {"order": "spins opposed in all of the Tc–Tc pairs at 6.73 Å and half at 6.94 Å", "energy_meV_per_magnetic_atom": -5.6}, {"order": "spins opposed in none of the Tc–Tc pairs at 6.73 Å and all at 6.94 Å", "energy_meV_per_magnetic_atom": -5.5}, {"order": "spins opposed in none of the Tc–Tc pairs at 6.73 Å and half at 6.94 Å", "energy_meV_per_magnetic_atom": -3.4}, {"order": "parallel spins", "energy_meV_per_magnetic_atom": 0}]}, "ground_state": {"method": "r²SCAN+rVV10", "program": "dft", "energy_above_hull_meV_per_atom": 57}, "notes_on_the_results": {"notes": ["By their coarse meshes of k-points, the list's energies can be several meV off.", "The crystal's relaxation moved far from the starting structure.", "The crystal's strongest bonds, judged by their lengths, formed layers before its relaxation, and now form a three-dimensional network.", "Spins are opposed in all of the Tc–Tc pairs at 6.73 Å and in all at 6.94 Å. With its spins parallel, the net moment is 3.00 μB per formula unit, which counts the spin outside the spheres too.", "This is the lowest state found from 11 collinear starts. The list's distances and energies, per Tc, are from rougher runs with fewer k-points, on the structure relaxed from parallel spins. With the full k-points, and relaxed only where that promised a gain, this state lies 8.8 meV per Tc below parallel spins. Relaxing this order promised next to no gain, so its structure is the one to which the parallel start relaxed. The list leaves out further states, from −3.3 up."]}}